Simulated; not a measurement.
{"formula": "SrCa2GeO", "space_group": "P4/mmm", "property": "Bader charges", "method": {"name": "r²SCAN, with Bader's analysis of the density", "program": "our DFT code", "known_error": "In our tests on over 100 crystals, our DFT code's and VASP's mean charges of an element differed by 0.01 e in the median, and by about 0.3 e at most, in perchlorates, where our DFT code's match a calculation with all the electrons."}, "notes": ["A Bader charge is not an oxidation state: in a salt it's usually smaller, and in an alloy it also counts how the atoms share the space.", "Our own script averages the atoms' charges, and gives any maximum of the density on a bond between two like atoms of a non-metal or metalloid to those atoms.", "Electrons between the atoms, as in an electride, count as an atom's unless the density has a maximum there."], "caution": "The crystal's structure or ground state is in some doubt; see the notes after the results.", "values": {"mean_charges_e": {"Sr": 1.33, "Ca": 1.37, "Ge": -2.51, "O": -1.56}, "mean_basin_volumes_Å3": {"Sr": 18.8, "Ca": 14.8, "Ge": 48.5, "O": 15.5}}, "structure": {"cell": {"a": 4.764, "c": 4.955}, "sites": [["Sr", "1a", 0, 0, 0], ["Ca", "2e", 0, 0.5, 0.5], ["Ge", "1c", 0.5, 0.5, 0], ["O", "1b", 0, 0, 0.5]], "relaxed_in": "r²SCAN", "starting_structure": "a calculated one from the Alexandria database"}, "ground_state": {"method": "r²SCAN", "program": "our DFT code", "energy_above_hull_meV_per_atom": 63, "magnetic_order": "none"}, "notes_on_the_results": {"notes": ["The remaining notes are on the crystal's structure and ground state.", "The ground state's bands, in r²SCAN, touch or overlap only slightly, and that functional can close a real gap."]}, "run_times": {"this_property": ["Our DFT code, r²SCAN single point with Bader charges (5 atoms, 768 k-points): 8 s on 4 vCPUs (AMD EPYC)."]}}